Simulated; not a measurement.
{"formula": "Nb2WSeS5", "space_group": "Cm", "property": "relaxed structure and formation energy", "method": {"name": "r²SCAN+rVV10", "program": "dft", "known_error": "On layered crystals in our tests, it missed measured formation enthalpies by 0.08 eV per atom and volumes by 1.9% on average. Its competing phases and elements may have used one too. Put on one zero, their energies agreed within 0.13 meV per atom in nine of ten, but about one magnetic run in fifty ended in another state."}, "notes": ["A learned potential took the relaxation's first steps, and DFT finished it. No distortion of lower symmetry was looked for, except any that an order of spins or orbitals brings, so the crystal may be unstable against one.", "The values with spin–orbit coupling rest on a further run, with no atom moved. All the others leave it out.", "The hull is built from a list of measured and predicted phases of these elements, in the same method. Most of those were relaxed by a learned potential and then loosely by DFT, which in a few left the potential's cell as it was.", "In our tests the cohesive energies of 22 transition metals missed by 0.4 eV per atom on average, and a compound carries its elements' errors in proportion.", "The states at the Fermi level are averaged over about 0.1 eV.", "A label such as S1 counts that element's sites, in the structure's order.", "The formation energy is relative to bcc Nb, bcc W, trigonal Se and orthorhombic S₈.", "Our list of phases has no other structure of this formula, so none was compared."], "structure": {"cell": {"a": 5.739, "b": 9.914, "c": 6.439, "beta": 106.83}, "sites": [["Nb", "4b", 0, 0.1681, 0], ["W", "2a", 0.4927, 0, 0.9992], ["Se", "2a", 0.7335, 0, 0.723], ["S", "2a", 0.9011, 0, 0.2434], ["S", "4b", 0.2527, 0.1631, 0.7492], ["S", "4b", 0.4163, 0.163, 0.2508]], "relaxed_in": "r²SCAN+rVV10", "before_relaxation": {"source": "a calculated one, made by putting other elements into a structure from the Materials Project or the Crystallography Open Database and relaxing it with the learned potential PET-OMat", "space_group": "Cm", "cell": {"a": 5.756, "b": 9.951, "c": 6.806, "beta": 106.36}, "sites": [["Nb", "4b", 0, 0.1679, 0], ["W", "2a", 0.4949, 0, 0.9997], ["Se", "2a", 0.736, 0, 0.7337], ["S", "2a", 0.9009, 0, 0.2321], ["S", "4b", 0.2563, 0.1627, 0.7617], ["S", "4b", 0.4154, 0.1625, 0.239]]}}, "values": {"formation_energy_eV_per_atom": -1.062, "energy_above_hull_meV_per_atom": 31, "cohesive_energy_eV_per_atom": 5.51, "band_gap_eV": 0.0, "states_at_fermi_level_per_eV_per_atom": 0.57, "unenhanced_sommerfeld_coefficient_mJ_per_K2_per_mol_of_atoms": 1.34, "density_g_per_cm3": 5.77, "volume_Å3_per_atom": 19.48, "magnetic_order": "none", "formation_energy_with_spin_orbit_eV_per_atom": -1.057, "band_gap_with_spin_orbit_eV": 0.0, "states_at_fermi_level_with_spin_orbit_per_eV_per_atom": 0.57, "dimensions_of_bonding": 2, "is_polar": true, "nearest_neighbours_Å": {"W–S": 2.41, "Nb–S": 2.46, "W–Se": 2.55}, "neighbours": {"Nb": "5 S (2 at 2.46 and 3 at 2.47 Å), 1 Se at 2.59 Å, 3 W (1 at 3.28, 1 at 3.29 and 1 at 3.35 Å) and 3 Nb (2 at 3.30 and 1 at 3.33 Å) [NbS₅Se trigonal prism]", "W": "5 S (2 at 2.41 and 3 at 2.42 Å), 1 Se at 2.55 Å and 6 Nb (2 at 3.28, 2 at 3.29 and 2 at 3.35 Å) [WS₅Se trigonal prism]", "Se": "1 W at 2.55 Å and 2 Nb at 2.59 Å", "S1": "1 W at 2.42 Å and 2 Nb at 2.46 Å", "S2": "1 W at 2.41 Å and 2 Nb at 2.46 and 2.47 Å", "S3": "1 W at 2.42 Å and 2 Nb at 2.47 Å"}, "lowest_mixture_of_other_formulas": [{"formula": "WS2", "space_group": "P6_3/mmc", "share_of_atoms": 0.333, "formation_energy_eV_per_atom": -0.916, "structure_is_from": "the Materials Project"}, {"formula": "Nb25S48", "space_group": "Cm", "share_of_atoms": 0.285, "formation_energy_eV_per_atom": -1.252, "structure_is_from": "the Materials Project"}, {"formula": "Nb3S5", "space_group": "P1", "share_of_atoms": 0.234, "formation_energy_eV_per_atom": -1.335, "structure_is_from": "the Materials Project"}, {"formula": "NbSe3", "space_group": "P2_1/m", "share_of_atoms": 0.148, "formation_energy_eV_per_atom": -0.801, "structure_is_from": "the Materials Project"}], "energy_above_that_mixture_meV_per_atom": 31}, "notes_on_the_results": {"notes": ["Through its 1 Se and 5 S, Nb shares edges with 3 Nb and 3 W. Through its 1 Se and 5 S, W shares edges with 6 Nb.", "The strongest bonds, judged by their lengths, form layers, and the shortest contact between those is Se–S at 3.46 Å.", "No lower state came from starting with parallel or opposed spins. The first, coarse run had moments, which died in the relaxation."]}, "run_times": {"relaxation_and_ground_state": ["The learned potential PET-MAD, first guess at the structure, which DFT may not use (9 atoms): 13 s on 4 vCPUs (Intel Xeon).", "r²SCAN+rVV10 single point, 4 runs (9 atoms): from 17 s (48 k-points, spin-polarised) to 20 s (192 k-points, light settings) on 4 vCPUs (AMD EPYC), summing to 73 s.", "r²SCAN+rVV10 single point, 8 runs (spin-polarised, light settings): from 9 s (9 atoms, 180 k-points) to 38 s (18 atoms, 96 k-points) on 16 vCPUs (AMD EPYC), summing to 2.8 min.", "r²SCAN+rVV10 relaxation, 3 runs (9 atoms): from 25 s (567 k-points, 4 steps) to 41 s (192 k-points, spin-polarised, 8 steps) on 16 vCPUs (AMD EPYC), summing to 1.7 min.", "r²SCAN+rVV10 single point with band energies (9 atoms, 294 k-points, bands at 376 k-points): 22 s on 16 vCPUs (AMD EPYC).", "r²SCAN+rVV10 single point with density of states (9 atoms, 5×5×5 k-mesh, 10×10×10 k-mesh for the density of states): 13 s on 16 vCPUs (AMD EPYC).", "r²SCAN+rVV10+SOC single point with density of states (9 atoms, 5×5×5 k-mesh, 10×10×10 k-mesh for the density of states): 50 s on 16 vCPUs (AMD EPYC).", "Together these used 1.7 vCPU-hours."]}}